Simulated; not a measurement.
{"formula": "KBr", "space_group": "Fm-3m", "property": "the electronic and static permittivities, Born charges and optical vibrations at Γ", "method": {"name": "the dielectric response, starting from the crystal as relaxed in LDA", "program": "our DFT code", "run_in": "LDA", "as_run": ["Our DFT code calculated the response to a field and the vibrations at Γ by perturbation theory in LDA, for the relaxed crystal."], "by_quantity": ["birefringence: LDA, of the electrons alone, at long wavelengths; in size", "refractive index: LDA, of the electrons alone, at long wavelengths"], "in_general": "Perturbation theory gives the electronic permittivity and, except in most magnets, the Born charges. Where it can't take the ground state's functional, another stands in. Harmonic vibrations give the ions' part. Against measurements, r²SCAN's electronic permittivity was typically 5% off (HSE06's 2%), at worst 31% high or 66% low, and the top frequency 3%. Across 120 crystals, r²SCAN's static permittivity was typically 4% off below 20, and 21% above. Our DFT code gives the electrons' response and force constants. A repeat uses VASP. Our own scripts take slopes where runs give only forces or Berry phases, impose symmetry and sum rules, find the modes, and apply Gonze and Lee's formulas."}, "notes": ["Our DFT code calculated the response to a field and the vibrations at Γ by perturbation theory in LDA, for the relaxed crystal."], "values": {"electronic_permittivity": 2.76, "static_permittivity": 4.8, "refractive_index": 1.661, "birefringence": 0, "lowest_optical_vibration_at_Γ_in_cm⁻¹": 130, "highest_vibration_at_Γ_without_the_longitudinal_shift_in_cm⁻¹": 130, "highest_vibration_at_Γ_with_the_longitudinal_shift_in_cm⁻¹": 172}, "structure": {"cell": {"a": 6.373}, "sites": [["K", "4a", 0, 0, 0], ["Br", "4b", 0.5, 0.5, 0.5]], "relaxed_in": "LDA", "starting_structure": "a measured one from the Crystallography Open Database"}, "notes_on_the_results": {"notes": ["Electronic permittivity ε∞, with the ions held: 2.76. Well below the gap and above the vibrations, the mean gives a refractive index of 1.661.", "Born charges in e, as means over directions: K +1.10, Br −1.10.", "Static permittivity, with the ions free and the cell held: 4.84. The ions' part comes from the vibration at 130 cm⁻¹, whose kinetic energy is 67% K and 33% Br.", "Optical vibrations at Γ, without the longitudinal shift, in cm⁻¹: 130* (×3). Those marked * are infrared-active. With the field that a long polar wave brings, the highest frequency in any direction is 172 cm⁻¹."]}, "run_times": {"this_calculation": ["Our DFT code, LDA DFPT Γ-point phonons, permittivity and Born charges with their ground state (2 atoms, 5×5×5 k-mesh, 6×6×6 k-mesh for the field's response in a reduced basis): 5 s on 4 vCPUs (Intel Xeon)."]}}